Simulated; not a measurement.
{"formula": "Ba3Ga2Bi4", "space_group": "C2/c", "property": "effective masses", "method": {"name": "r²SCAN+rVV10 without spin–orbit coupling or phonons, as the bare bands' conductivity masses, averaged over each edge's carriers at 300 K", "program": "The DFT code and BoltzTraP2 26.3.1", "known_error": "In our tests on two lead chalcogenides, of whose gaps spin–orbit coupling takes much, masses without it were about four times the measured ones or more."}, "notes": ["A carrier's mass is the harmonic mean over directions.", "The distance to the next band is the least at one k-point, among the states within 0.1 eV of the edge.", "Coordinates of k are in the reciprocal axes of the conventional cell.", "The remaining notes are on the crystal's structure and ground state.", "Without spin–orbit coupling, the gap in r²SCAN+rVV10 of a compound of Pb, Bi or Po can be far wider than the real one, as it is in PbTe and Bi₂Te₃.", "With spin–orbit coupling a gap in r²SCAN+rVV10 is usually too narrow, so it needn't be nearer the real one than the gap without."], "caution": "Some of these results are doubtful; see the notes after them.", "values": {"electron_mass_mₑ": 0.31, "electron_masses_by_direction_mₑ": {"along b": 0.19, "at 8° from c": 0.32, "at 8° from the normal to the bc plane": 0.87}, "electron_density_of_states_mass_mₑ": 0.53, "effective_density_of_conduction_states_at_300_K_per_cm3": 9.7e+18, "conduction_bottom_at": "near k = (0.42, 0, 0.03)", "distance_to_the_next_conduction_band_eV": 0.02, "hole_mass_mₑ": 0.2, "hole_masses_by_direction_mₑ": {"at 19° from the normal to the ab plane": 0.088, "at 19° from a": 0.44, "along b": 0.63}, "hole_density_of_states_mass_mₑ": 0.27, "effective_density_of_valence_states_at_300_K_per_cm3": 3.5e+18, "valence_top_at": "Γ", "distance_to_the_next_valence_band_eV": 0.37}, "structure": {"cell": {"a": 15.194, "b": 11.827, "c": 7.552, "beta": 89.24}, "sites": [["Ba", "4e", 0, 0.1032, 0.25], ["Ba", "8f", 0.125, 0.3783, 0.5265], ["Ga", "8f", 0.2043, 0.1162, 0.9277], ["Bi", "8f", 0.119, 0.3222, 0.0196], ["Bi", "8f", 0.1545, 0.0881, 0.5809]], "relaxed_in": "r²SCAN+rVV10", "starting_structure": "a guess, made by putting other elements into a known structure and scaling its cell"}, "ground_state": {"method": "r²SCAN+rVV10", "program": "dft", "energy_above_hull_meV_per_atom": 78, "magnetic_order": "none"}, "notes_on_the_results": {"notes": ["Spin–orbit coupling, which is left out, takes much of HSE06's gap, so the real masses may be far from these, and even several times lighter.", "With spin–orbit coupling HSE06 leaves little or no gap, so the real crystal may be a semimetal without these band edges.", "The remaining notes are on the crystal's structure and ground state.", "Started from a learned potential's guess instead, DFT relaxes the crystal into another form, with space group C2/c and 37.71 Å³ per atom, which is 3 meV per atom lower.", "Spin–orbit coupling takes the ground state's density of states at the Fermi level from 0.00 to 0.04 per eV per atom."]}, "run_times": {"this_property": ["r²SCAN+rVV10 single point with band energies, 7 runs (18 atoms, 32 k-points): from 10 s (bands at 30 k-points) to 2.1 min (bands at 320 k-points) on 16 vCPUs, summing to 7.0 min.", "BoltzTraP2, band interpolation and Boltzmann transport (18 atoms, 5 bands, 709 irreducible k-points): 16 s on 4 vCPUs (AMD EPYC).", "Together these used 1.9 vCPU-hours."]}}